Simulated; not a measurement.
{"series": "A molecule breaks one of a surface atom's bonds (the etchant: HF; the surface: α-cristobalite SiO₂(101) with 4.9 single silanols per nm²; the site: 1; the bond: to *O (a back bond); the atom's end groups: F; the atom's bonds to the solid: 3; the reacting element: Hf)", "what_changes": "the proton's relay", "about": "These values are gathered from the members' own records, and the series may have further members that aren't given here. A pair of members is compared in the methods that have both. The methods disagree on it if two put it in opposite orders, each by more than any stated margin, and it's otherwise too close to tell if one is within that margin. Signs are counted likewise. A percentage is null where the mean size is within the margin. Agreement between methods doesn't show that they're right.", "quantities": [{"quantity": "the largest rise on the whole way from the reactants to the products, any desorption included, in eV", "methods_and_checks": ["Plane-wave PAW DFT on slabs in VASP 6.6.1, with no zero-point terms. A learned potential proposed the structures, r²SCAN+rVV10 converged them, and any other method is a single point on those. Where 17 saddles from the same search were set against experiments, mostly for small molecules on silicon and metals, r²SCAN+rVV10's energy from the gas was off by 0.38 eV on average (70% of their mean size), and too low in 16. Against seven measured activation energies of eliminations from silanes, halodisilanes and germanes in the gas, r²SCAN+rVV10 with zero-point terms was off by 0.18 eV on average (8%), and missed our mark on the changes between like reactions (0.28 eV off, or about 100% of their mean size). On those molecules ωB97M-V (7%) and CCSD(T) (5%) met our marks. The highest step of one atom's removal didn't predict the measured activation energies of eight whole etches of Si and SiO₂, and missed our mark. Three of those, all by halogens or their atoms, had a stage for which no path to a stable product was found, and the other five were off by 0.8 eV on average (about 80%). These checks, and any counts of repeated searches, are from calculations in our DFT code, another code. The quickest 26 of 28 steps that were searched afresh in both codes had the same sort of outcome, though in one a search found only a part of the path. Their r²SCAN+rVV10 barriers and other energies differed by a mean 0.018 eV (under 2%), and by at most 0.05 eV but for two reaction energies (0.13 and 0.28 eV), whose searches probably found different products. The other 2 weren't compared. RPBE has no dispersion term, so can put a state that dispersion binds, as it does a large adsorbed molecule, far too high. The methods' agreement is therefore also counted without it. A value “on a cluster” is a hybrid's on the slab, corrected to the named method on a cluster that is cut from it, and so isn't independent of that hybrid's."], "members": [{"member": "H₂O", "note": "No saddle was found. The bond may stay as a dative one, so this is an addition across it. It includes the relay's own desorption. In r²SCAN+rVV10 its surface after the step lies 0.34 eV above the lowest product found, so a better way to the gas may need up to that much less.", "r²SCAN+rVV10": 0.88, "HSE06-D3(BJ)": 0.82, "rev-vdW-DF2": 0.82, "RPBE": 0.5, "ωB97M-V on a cluster": 0.8}, {"member": "none", "note": "Its own record lists a doubt. The bond may stay as a dative one, so this is an addition across it.", "r²SCAN+rVV10": 0.39, "HSE06-D3(BJ)": 0.37, "rev-vdW-DF2": 0.39, "RPBE": 0.32, "ωB97M-V on a cluster": 0.46}], "agreement": {"margin": 0.03, "all methods but RPBE and ωB97M-V on a cluster": {"on_each_member's_sign": {"agree": 2, "disagree": 0}, "on_each_pair's_order": {"agree": 1, "disagree": 0}}, "all methods": {"on_each_member's_sign": {"agree": 2, "disagree": 0}, "on_each_pair's_order": {"agree": 1, "disagree": 0}}, "HSE06-D3(BJ) against r²SCAN+rVV10": {"on_each_member's_sign": {"agree": 2, "disagree": 0}, "on_each_pair's_order": {"agree": 1, "disagree": 0}, "mean_difference": -0.04, "mean_absolute_difference_as_percent_of_the_mean_size": 6.3, "mean_absolute_difference_in_changes_between_members_as_percent_of_their_mean_size": 8.2}, "rev-vdW-DF2 against r²SCAN+rVV10": {"on_each_member's_sign": {"agree": 2, "disagree": 0}, "on_each_pair's_order": {"agree": 1, "disagree": 0}, "mean_difference": -0.03, "mean_absolute_difference_as_percent_of_the_mean_size": 4.7, "mean_absolute_difference_in_changes_between_members_as_percent_of_their_mean_size": 12.2}, "RPBE against r²SCAN+rVV10": {"on_each_member's_sign": {"agree": 2, "disagree": 0}, "on_each_pair's_order": {"agree": 1, "disagree": 0}, "mean_difference": -0.225, "mean_absolute_difference_as_percent_of_the_mean_size": 35.4, "mean_absolute_difference_in_changes_between_members_as_percent_of_their_mean_size": 63.3}, "ωB97M-V on a cluster against r²SCAN+rVV10": {"on_each_member's_sign": {"agree": 2, "disagree": 0}, "on_each_pair's_order": {"agree": 1, "disagree": 0}, "mean_difference": -0.005, "mean_absolute_difference_as_percent_of_the_mean_size": 11.8, "mean_absolute_difference_in_changes_between_members_as_percent_of_their_mean_size": 30.6}}}, {"quantity": "the reaction energy, in eV", "methods_and_checks": ["Plane-wave PAW DFT on slabs in VASP 6.6.1, with no zero-point terms. A learned potential proposed the structures, r²SCAN+rVV10 converged them, and any other method is a single point on those. Where 17 saddles from the same search were set against experiments, mostly for small molecules on silicon and metals, r²SCAN+rVV10's energy from the gas was off by 0.38 eV on average (70% of their mean size), and too low in 16. Against seven measured activation energies of eliminations from silanes, halodisilanes and germanes in the gas, r²SCAN+rVV10 with zero-point terms was off by 0.18 eV on average (8%), and missed our mark on the changes between like reactions (0.28 eV off, or about 100% of their mean size). On those molecules ωB97M-V (7%) and CCSD(T) (5%) met our marks. The highest step of one atom's removal didn't predict the measured activation energies of eight whole etches of Si and SiO₂, and missed our mark. Three of those, all by halogens or their atoms, had a stage for which no path to a stable product was found, and the other five were off by 0.8 eV on average (about 80%). These checks, and any counts of repeated searches, are from calculations in our DFT code, another code. The quickest 26 of 28 steps that were searched afresh in both codes had the same sort of outcome, though in one a search found only a part of the path. Their r²SCAN+rVV10 barriers and other energies differed by a mean 0.018 eV (under 2%), and by at most 0.05 eV but for two reaction energies (0.13 and 0.28 eV), whose searches probably found different products. The other 2 weren't compared. RPBE has no dispersion term, so can put a state that dispersion binds, as it does a large adsorbed molecule, far too high. The methods' agreement is therefore also counted without it. A value “on a cluster” is a hybrid's on the slab, corrected to the named method on a cluster that is cut from it, and so isn't independent of that hybrid's. A relay comes back unchanged, so it can't change this energy. Any differences here only show which forms of the surface and the product each case's search found."], "members": [{"member": "H₂O", "note": "The bond may stay as a dative one, so this is an addition across it. It's to the lowest product found, which is at another bond or site than the path. The path's own is -1.07 eV in r²SCAN+rVV10.", "r²SCAN+rVV10": -1.4, "HSE06-D3(BJ)": -1.23, "rev-vdW-DF2": -1.25, "RPBE": -0.91}, {"member": "none", "note": "Its own record lists a doubt. The bond may stay as a dative one, so this is an addition across it. It's to the lowest product found, which is at another bond or site than the path. The path's own is -0.96 eV in r²SCAN+rVV10.", "r²SCAN+rVV10": -1.4, "HSE06-D3(BJ)": -1.23, "rev-vdW-DF2": -1.25, "RPBE": -0.91}], "agreement": {"margin": 0.03, "all methods but RPBE": {"on_each_member's_sign": {"agree": 2, "disagree": 0}, "on_each_pair's_order": {"agree": 0, "disagree": 0, "too_close_to_tell": 1}}, "all methods": {"on_each_member's_sign": {"agree": 2, "disagree": 0}, "on_each_pair's_order": {"agree": 0, "disagree": 0, "too_close_to_tell": 1}}, "HSE06-D3(BJ) against r²SCAN+rVV10": {"on_each_member's_sign": {"agree": 2, "disagree": 0}, "on_each_pair's_order": {"agree": 0, "disagree": 0, "too_close_to_tell": 1}, "mean_difference": 0.17, "mean_absolute_difference_as_percent_of_the_mean_size": 12.1, "mean_absolute_difference_in_changes_between_members_as_percent_of_their_mean_size": null}, "rev-vdW-DF2 against r²SCAN+rVV10": {"on_each_member's_sign": {"agree": 2, "disagree": 0}, "on_each_pair's_order": {"agree": 0, "disagree": 0, "too_close_to_tell": 1}, "mean_difference": 0.15, "mean_absolute_difference_as_percent_of_the_mean_size": 10.7, "mean_absolute_difference_in_changes_between_members_as_percent_of_their_mean_size": null}, "RPBE against r²SCAN+rVV10": {"on_each_member's_sign": {"agree": 2, "disagree": 0}, "on_each_pair's_order": {"agree": 0, "disagree": 0, "too_close_to_tell": 1}, "mean_difference": 0.49, "mean_absolute_difference_as_percent_of_the_mean_size": 35.0, "mean_absolute_difference_in_changes_between_members_as_percent_of_their_mean_size": null}}}]}